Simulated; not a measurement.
{"formula": "C29H28O4", "space_group": "I-4", "property": "refractive index and optical absorption", "method": {"name": "r²SCAN+rVV10 by independent particles, moved to HSE06's gap, without excitons, local fields, phonons or spin–orbit coupling", "program": "dft", "known_error": "In our tests on three crystals of molecules or rare-gas atoms the refractive index was 6 to 9% too high, partly because their relaxed cells are denser than the measured ones."}, "notes": ["The onsets rest on HSE06's gap, which is too narrow in such crystals, and leave out excitons, which lower a real edge and so take back much of that error, or reverse it. In our two tests, that gap lay 0.3 and 0.4 eV above the measured edge of absorption.", "Coordinates of k are in the reciprocal axes of the conventional cell.", "The remaining notes are on the crystal's structure and ground state.", "In a crystal of molecules, the gap in r²SCAN+rVV10 was typically 35 to 45% narrower than by G₀W₀ in our tests."], "values": {"refractive_index_at_long_wavelengths": 1.69, "electronic_permittivity": 2.85, "refractive_index_at_589_nm": 1.73, "refractive_index_at_589_nm_by_polarisation": {"across c": 1.72, "along c": 1.74}, "birefringence_at_long_wavelengths": 0.022, "birefringence_at_589_nm": 0.024, "abbe_number": 25, "onset_of_direct_absorption_at_1_per_μm_eV": 4.82, "onset_above_band_gap_eV": 0.01, "onset_of_direct_absorption_at_10_per_μm_eV": 4.98, "direct_absorption_at_589_nm_per_μm": 0, "efficiency_of_an_ideal_solar_cell_0.5_μm_thick_by_direct_absorption_percent": 0.0}, "structure": {"cell": {"a": 11.84, "c": 8.614}, "sites": [["C", "2a", 0, 0, 0], ["C", "8g", 0.0116, 0.3611, 0.4354], ["C", "8g", 0.014, 0.2824, 0.3154], ["C", "8g", 0.0199, 0.1046, 0.1], ["C", "8g", 0.0697, 0.8004, 0.3095], ["C", "8g", 0.0727, 0.6414, 0.5477], ["C", "8g", 0.1554, 0.8028, 0.4206], ["C", "8g", 0.1567, 0.7237, 0.5393], ["H", "8g", 0.0298, 0.179, 0.0257], ["H", "8g", 0.077, 0.425, 0.4393], ["H", "8g", 0.0808, 0.2865, 0.2296], ["H", "8g", 0.074, 0.5796, 0.6407], ["H", "8g", 0.0967, 0.094, 0.1695], ["H", "8g", 0.1312, 0.2185, 0.5864], ["H", "8g", 0.2233, 0.7266, 0.6257], ["O", "8g", 0.0751, 0.8825, 0.1997]], "relaxed_in": "r²SCAN+rVV10", "starting_structure": "a measured one from the Crystallography Open Database"}, "ground_state": {"method": "r²SCAN+rVV10", "program": "dft", "energy_above_hull_meV_per_atom": 198, "magnetic_order": "none"}, "notes_on_the_results": {"notes": ["Every transition is moved up by 0.84 eV, which makes the least direct gap 4.82 eV, as in HSE06. That is also its band gap.", "The transition across r²SCAN+rVV10's least direct gap, at a point near k = (0.04, 0, 0.53), is weak: its Kane energy 2|p|²/m is 0.08 eV, as a mean over polarisations (0.00 across c and 0.24 along c). The first transition at that point whose mean Kane energy is 1 eV or more lies 0.48 eV higher.", "Up to 12 eV, the mean ε₂, smoothed by 0.1 eV, has peaks of 6.6 at 5.8 eV, 3.5 at 6.5 eV and 0.76 at 8.0 eV."]}, "run_times": {"this_property": ["HSE06 single point with band energies (61 atoms, 3×3×3 k-mesh, bands at 5 k-points): 98 s on 16 vCPUs (Intel Xeon).", "r²SCAN+rVV10 single point with independent-particle optics (61 atoms, 32 k-points, 16-point k-mesh for the optics, 231 bands, k·p interpolation between the k-points): 51 s on 16 vCPUs (Intel Xeon).", "r²SCAN+rVV10 single point with independent-particle optics (61 atoms, 32 k-points, 1 k-point for the optics, 92 empty bands): 62 s on 16 vCPUs (Intel Xeon).", "Together these used 56 vCPU-minutes."]}}